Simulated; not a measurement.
{"material": "amorphous SiO₂/largely crystalline HfO₂ with an oxide layer of 50% Lu and 50% P", "family": "dipole layers between amorphous silica and largely crystalline hafnia", "design": {"dopant": "P", "codopant": "Lu", "share": 50}, "added_cations_1e14_per_cm2": {"Lu": 3.63, "P": 3.63}, "method": "Learned potentials made this structure. NEP89 quenched the two films, and PET-MAD relaxed them, and then, with every mass set to 25 u, melted the middle of the stack at 5000 K, held it at 3200 K for 4.5 ps, cooled it to 1400 K in 9 ps and then to 100 K, and relaxed it. r²SCAN at 500 eV (PAW, Γ point, dipole correction) then relaxed it for up to 12 steps, towards 0.12 eV/Å. Atoms tagged 0 stayed where the potentials put them, and those tagged 2 moved as one body. The undoped stacks' and crystalline oxides' values were calculated beforehand in the DFT code, with the same PAW files. A threshold shift is the vacuum step of a blank, which is the same stack with a layer of HfO₂, less this stack's. In trials with P alone, no chain of bonds joined the silica to the hafnia in 3 of 16 cells. The shift of such a cell is that of two separate faces with the oxide between them, and not of a bonded gate stack.", "check_against_measurements": "This method missed its check: for six elements, differences between mean shifts were 0.32 V off, where 0.25 was allowed and predicting no change gives 0.44. That supports a large change's direction, and not its size. The other quantities are unchecked. No measured shift was compared for Lu. No measured shift was compared for P.", "limits": "There is no silicon channel, gate metal or fixed charge, and the layer was put at the interface by hand. The potentials have no explicit long-range electrostatics. PET-MAD's energies favour large dipoles more than r²SCAN's do, so it probably exaggerates differences between layers. The slab's free faces can set its gap. The melt's height is fixed by an assumed volume for each oxide, which the added thickness mostly repeats.", "note": "This is one small glass. Its step scatters from glass to glass by 0.6 to 1.2 V, depending on the layer, so only the mean of many is a prediction. A state's shares are as the DFT code divides it among the atoms, and another division would give other shares.", "zero_of_the_shifts": "The blank only adds HfO₂ to HfO₂, which should shift nothing, yet its vacuum step lies 0.26 ± 0.05 V from that of the stack with no layer, for an unknown cause. So the zero of these shifts is unsure by about that much, and those from the blank were mostly more negative than the measured ones.", "threshold_shift_of_all_cells_V": {"mean": -0.295, "standard_error": 0.094, "cells": 126, "mean_from_the_stack_with_no_layer": -0.034}, "r2SCAN": {"vacuum_step_hafnia_less_silica_eV": -0.255, "slab_gap_eV": 4.42, "highest_filled_state_shares": {"O": 0.95, "Si": 0.0, "Hf": 0.05, "P": 0.0, "Lu": 0.0}, "lowest_empty_state_shares": {"O": 0.51, "Si": 0.04, "Hf": 0.43, "P": 0.0, "Lu": 0.02}, "threshold_shift_V": -1.372, "largest_force_left_eV_per_angstrom": 0.071, "dopants": {"Lu": {"effective_coordination_number": 4.5, "oxygen_bond_angstrom": 2.189, "share_of_its_oxygens_on_Si": 0.21, "share_of_its_oxygens_on_Hf": 0.47}, "P": {"effective_coordination_number": 3.94, "oxygen_bond_angstrom": 1.54, "share_of_its_oxygens_on_Si": 0.25, "share_of_its_oxygens_on_Hf": 0.38}}, "Si_O_Si_bridges": 43, "oxygens_on_one_Si": 10, "O_O_bonds": 0}, "structure_from_the_learned_potentials": {"cell_angstrom": [10.5, 10.5, 30.0], "elements": "O O O Si O Si Si Si O O O O O O Si O Si Si O O O O O O Si O Si O O Si Si Si O Si O O O Si Si O O O O O O O O Si O O O Si O Si O O O O O O Si O Si O Si O Si O Si O Si O O O O O O O Hf O O O O O O Hf Hf Hf O Hf O Hf O O Hf O O O O O O O O O O Hf O O Hf O O O O Hf O Hf Hf O O O O Hf O Hf O O Hf O O O Hf Hf O O Hf Hf Hf Hf O Hf Hf O O Hf P O Lu Lu O P P O O O Lu O O O O Lu O O O O O P O O", "tags": "101000111111111001111000110001010101111100111011101011100000001001110000112112112122122211111222121211211222112211112222212112211111212222212221111111111111111111111111", "positions_angstrom": [[5.773, 7.686, 11.75], [4.009, 0.845, 6.003], [1.25, 0.965, 10.959], [4.506, 9.771, 6.118], [3.148, 3.468, 6.47], [2.521, 4.906, 7.067], [3.162, 5.058, 10.004], [9.503, 2.884, 9.44], [5.673, 9.949, 13.102], [9.836, 5.132, 11.5], [0.17, 1.124, 13.28], [0.032, 8.612, 12.385], [1.722, 5.396, 10.579], [9.343, 5.35, 14.261], [6.209, 4.174, 11.719], [4.399, 2.02, 8.363], [7.486, 9.611, 6.309], [4.5, 2.335, 9.994], [2.706, 0.88, 13.076], [3.93, 1.002, 10.735], [7.886, 9.408, 12.144], [7.993, 0.663, 6.168], [10.472, 0.589, 6.553], [8.596, 8.468, 5.895], [6.327, 9.246, 11.753], [8.383, 6.924, 12.406], [9.773, 7.464, 6.451], [3.448, 8.718, 5.407], [9.188, 4.302, 8.58], [2.662, 0.404, 11.501], [3.411, 1.947, 7.066], [8.81, 5.375, 12.777], [0.634, 7.739, 5.562], [0.22, 1.891, 11.805], [2.069, 1.305, 7.724], [4.032, 6.202, 10.749], [2.157, 7.033, 12.662], [9.028, 8.289, 11.845], [0.638, 4.347, 11.049], [9.314, 2.164, 10.972], [2.666, 6.396, 6.359], [0.243, 10.16, 8.948], [9.097, 8.39, 10.224], [3.483, 3.534, 10.383], [0.958, 3.284, 12.235], [9.349, 5.873, 6.378], [5.984, 9.706, 10.197], [1.502, 8.146, 11.758], [1.15, 7.925, 10.169], [8.902, 1.745, 8.446], [5.885, 2.816, 10.762], [9.834, 4.478, 7.092], [6.423, 5.342, 10.55], [7.627, 8.96, 16.919], [0.548, 3.322, 9.747], [1.863, 9.152, 7.247], [10.144, 7.732, 8.028], [6.03, 9.548, 5.536], [9.42, 3.087, 6.287], [0.948, 4.583, 7.241], [9.185, 1.55, 6.846], [3.348, 5.159, 8.424], [5.56, 6.678, 10.474], [7.209, 9.273, 7.872], [2.166, 7.961, 6.133], [6.653, 8.479, 18.187], [10.431, 8.585, 9.342], [7.636, 4.238, 12.498], [1.078, 0.036, 7.608], [4.611, 9.432, 7.716], [5.838, 8.989, 8.67], [5.655, 7.423, 9.059], [0.151, 0.796, 20.914], [2.908, 5.53, 17.446], [1.512, 4.311, 24.541], [6.608, 1.907, 15.597], [5.674, 7.874, 20.855], [3.951, 0.802, 24.591], [9.562, 0.471, 19.162], [4.702, 8.118, 14.451], [1.547, 2.564, 22.584], [5.623, 4.303, 16.62], [1.511, 0.811, 24.537], [6.763, 7.805, 24.542], [2.611, 0.777, 20.26], [5.388, 4.305, 23.068], [0.14, 4.307, 23.065], [8.056, 6.054, 24.165], [10.355, 6.023, 18.275], [6.627, 2.579, 20.272], [8.089, 2.021, 18.998], [10.206, 6.093, 20.132], [4.85, 6.152, 18.995], [3.953, 4.304, 24.592], [5.388, 0.803, 23.069], [9.201, 0.807, 24.593], [1.326, 10.048, 14.813], [1.549, 9.555, 22.583], [1.214, 6.835, 16.008], [9.204, 4.306, 24.591], [8.292, 6.35, 20.191], [0.32, 7.847, 20.934], [9.52, 2.558, 22.775], [2.895, 3.28, 19.443], [3.52, 2.752, 16.993], [8.055, 9.554, 24.167], [9.525, 9.559, 22.778], [4.272, 2.554, 22.778], [3.675, 1.147, 18.631], [5.671, 4.256, 20.959], [6.798, 6.056, 22.582], [9.523, 6.056, 22.772], [2.96, 8.334, 19.78], [4.283, 4.276, 18.318], [4.889, 10.078, 18.886], [8.093, 1.91, 16.795], [8.054, 2.556, 24.168], [4.273, 9.553, 22.775], [6.799, 9.55, 22.584], [6.763, 4.308, 24.538], [1.513, 7.804, 24.535], [1.219, 2.384, 16.869], [1.549, 6.052, 22.579], [6.49, 9.598, 20.241], [0.262, 4.249, 20.888], [4.273, 6.053, 22.775], [0.137, 0.809, 23.068], [5.84, 0.877, 20.942], [3.32, 8.404, 16.947], [5.29, 2.44, 18.832], [1.542, 9.422, 20.448], [1.346, 2.56, 20.453], [9.205, 7.804, 24.588], [0.455, 9.592, 18.695], [0.14, 7.805, 23.063], [5.391, 7.803, 23.068], [2.804, 6.053, 24.164], [2.803, 2.555, 24.166], [3.953, 7.803, 24.592], [6.426, 6.041, 20.376], [2.804, 9.552, 24.166], [6.797, 2.554, 22.585], [6.76, 0.804, 24.538], [4.392, 8.082, 18.451], [1.5, 0.85, 14.094], [8.208, 3.979, 16.8], [9.512, 6.099, 16.277], [3.952, 6.379, 13.398], [8.376, 9.854, 20.198], [5.363, 9.47, 14.624], [2.065, 5.549, 16.156], [4.553, 0.136, 15.171], [3.01, 5.309, 14.975], [5.047, 4.53, 12.792], [1.389, 9.04, 16.726], [7.293, 6.214, 16.811], [9.963, 1.74, 16.23], [6.786, 4.572, 18.75], [2.654, 9.317, 11.602], [4.645, 2.334, 15.249], [1.037, 4.38, 16.296], [8.189, 10.444, 17.439], [6.651, 9.272, 15.52], [2.206, 0.611, 17.369], [1.942, 2.029, 14.947], [6.97, 4.812, 17.209], [0.358, 2.198, 18.735], [8.966, 8.184, 16.478]]}, "structure_after_r2SCAN": {"cell_angstrom": [10.5, 10.5, 30.0], "elements": "O O O Si O Si Si Si O O O O O O Si O Si Si O O O O O O Si O Si O O Si Si Si O Si O O O Si Si O O O O O O O O Si O O O Si O Si O O O O O O Si O Si O Si O Si O Si O Si O O O O O O O Hf O O O O O O Hf Hf Hf O Hf O Hf O O Hf O O O O O O O O O O Hf O O Hf O O O O Hf O Hf Hf O O O O Hf O Hf O O Hf O O O Hf Hf O O Hf Hf Hf Hf O Hf Hf O O Hf P O Lu Lu O P P O O O Lu O O O O Lu O O O O O P O O", "tags": "101000111111111001111000110001010101111100111011101011100000001001110000112112112122122211111222121211211222112211112222212112211111212222212221111111111111111111111111", "positions_angstrom": [[5.671, 7.728, 11.73], [4.009, 0.845, 6.003], [1.166, 1.014, 10.863], [4.506, 9.771, 6.118], [3.148, 3.468, 6.47], [2.521, 4.906, 7.067], [3.116, 5.059, 9.999], [9.472, 2.895, 9.427], [5.478, 10.08, 12.957], [9.734, 5.123, 11.373], [0.03, 1.11, 13.141], [-0.103, 8.614, 12.368], [1.662, 5.402, 10.522], [9.242, 5.434, 14.113], [6.099, 4.139, 11.738], [4.399, 2.02, 8.363], [7.486, 9.611, 6.309], [4.442, 2.321, 9.99], [2.584, 0.935, 12.972], [3.84, 0.976, 10.669], [7.76, 9.417, 12.164], [7.993, 0.663, 6.168], [10.472, 0.589, 6.553], [8.596, 8.468, 5.895], [6.213, 9.297, 11.722], [8.245, 6.918, 12.219], [9.773, 7.464, 6.451], [3.448, 8.718, 5.407], [9.188, 4.302, 8.58], [2.551, 0.413, 11.422], [3.411, 1.947, 7.066], [8.708, 5.396, 12.64], [0.634, 7.739, 5.562], [0.136, 1.929, 11.723], [2.069, 1.305, 7.724], [3.95, 6.23, 10.751], [2.026, 7.037, 12.63], [8.902, 8.325, 11.794], [0.576, 4.364, 10.999], [9.215, 2.222, 10.935], [2.666, 6.396, 6.359], [0.243, 10.16, 8.948], [8.993, 8.505, 10.178], [3.436, 3.535, 10.38], [0.873, 3.315, 12.196], [9.349, 5.873, 6.378], [5.935, 9.739, 10.156], [1.37, 8.159, 11.751], [1.03, 7.894, 10.173], [8.902, 1.745, 8.446], [5.81, 2.781, 10.784], [9.834, 4.478, 7.092], [6.278, 5.316, 10.571], [7.346, 9.108, 16.722], [0.526, 3.297, 9.722], [1.863, 9.152, 7.247], [10.144, 7.732, 8.028], [6.03, 9.548, 5.536], [9.42, 3.087, 6.287], [0.948, 4.583, 7.241], [9.185, 1.55, 6.846], [3.348, 5.159, 8.424], [5.487, 6.694, 10.477], [7.209, 9.273, 7.872], [2.166, 7.961, 6.133], [6.356, 8.643, 17.973], [10.36, 8.611, 9.338], [7.548, 4.237, 12.452], [1.078, 0.036, 7.608], [4.611, 9.432, 7.716], [5.838, 8.989, 8.67], [5.655, 7.423, 9.059], [-0.239, 0.956, 20.648], [2.564, 5.654, 17.254], [1.087, 4.462, 24.255], [6.329, 2.095, 15.292], [5.282, 8.019, 20.579], [3.526, 0.953, 24.305], [9.176, 0.645, 18.908], [4.451, 8.281, 14.294], [1.122, 2.715, 22.298], [5.27, 4.446, 16.345], [1.086, 0.962, 24.252], [6.339, 7.956, 24.256], [2.231, 0.917, 20.002], [4.964, 4.456, 22.782], [-0.285, 4.458, 22.78], [7.632, 6.205, 23.88], [10.07, 6.166, 18.062], [6.264, 2.724, 20.001], [7.724, 2.2, 18.708], [9.848, 6.234, 19.908], [4.512, 6.313, 18.722], [3.529, 4.455, 24.306], [4.963, 0.954, 22.783], [8.776, 0.958, 24.308], [1.198, 10.078, 14.651], [1.124, 9.706, 22.298], [0.92, 6.932, 15.769], [8.779, 4.457, 24.305], [7.929, 6.458, 19.913], [-0.088, 8.014, 20.667], [9.095, 2.709, 22.49], [2.545, 3.423, 19.224], [3.178, 2.899, 16.78], [7.63, 9.704, 23.881], [9.1, 9.71, 22.492], [3.847, 2.704, 22.492], [3.325, 1.289, 18.387], [5.257, 4.398, 20.645], [6.374, 6.207, 22.296], [9.098, 6.207, 22.486], [2.542, 8.483, 19.47], [3.948, 4.41, 18.121], [4.53, 10.219, 18.624], [7.796, 2.072, 16.494], [7.629, 2.706, 23.882], [3.848, 9.704, 22.49], [6.375, 9.701, 22.299], [6.338, 4.459, 24.252], [1.088, 7.955, 24.249], [0.884, 2.508, 16.638], [1.124, 6.203, 22.293], [6.11, 9.754, 20.0], [-0.145, 4.375, 20.622], [3.849, 6.204, 22.489], [-0.288, 0.96, 22.782], [5.432, 1.04, 20.663], [3.017, 8.516, 16.677], [4.952, 2.571, 18.554], [1.147, 9.582, 20.176], [0.976, 2.702, 20.186], [8.78, 7.955, 24.302], [0.054, 9.754, 18.451], [-0.285, 7.956, 22.777], [4.967, 7.954, 22.782], [2.379, 6.204, 23.878], [2.378, 2.706, 23.881], [3.528, 7.954, 24.306], [6.058, 6.193, 20.109], [2.38, 9.703, 23.88], [6.372, 2.705, 22.299], [6.335, 0.955, 24.252], [4.038, 8.233, 18.21], [1.359, 0.887, 13.961], [7.871, 4.144, 16.55], [9.209, 6.226, 16.103], [3.844, 6.443, 13.344], [7.98, 10.075, 19.967], [5.108, 9.638, 14.474], [1.756, 5.65, 15.951], [4.314, 0.306, 15.008], [2.754, 5.374, 14.813], [4.935, 4.449, 12.833], [1.063, 9.118, 16.566], [6.93, 6.363, 16.503], [9.657, 1.906, 15.904], [6.414, 4.731, 18.465], [2.511, 9.331, 11.556], [4.359, 2.602, 15.007], [0.727, 4.49, 16.067], [7.896, 10.612, 17.179], [6.406, 9.412, 15.327], [1.852, 0.728, 17.154], [1.725, 2.11, 14.771], [6.616, 4.967, 16.93], [-0.015, 2.351, 18.468], [8.686, 8.323, 16.294]]}, "run_times": ["melt and quench of 2 cells with the learned potential PET-MAD, 64 runs (168 atoms): 2,691 to 5,800 s each on 4 vCPUs (AMD EPYC, Intel Xeon).", "r²SCAN relaxation, 128 runs (168 atoms): 142 to 1,393 s each on 16 vCPUs (AMD EPYC, Intel Xeon).", "HSE06 single point, 4 runs (168 atoms): 432 to 876 s each on 16 vCPUs (AMD EPYC, Intel Xeon)."]}